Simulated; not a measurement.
{"formula": "Ho3Tl5", "space_group": "Cmcm", "property": "orbital make-up of the electronic states", "method": {"name": "r²SCAN, with Löwdin's projections of the states", "program": "our DFT code", "known_error": "In our tests on 61 crystals, our DFT code and VASP agreed within 0.05 eV on a centre and 1 point on a share nine times in ten, but another choice of orbitals often changes a share by 10 to 60% of itself, and typically moves a centre by 0.1 eV, or by 0.3 for an early metal's d and 0.7 for a metal's p."}, "notes": ["Our DFT code projects the states on free atoms' orbitals, made orthogonal by Löwdin's method, and our own script averages over energy, so counts and shares are approximate.", "A shell's centre is the mean energy of the middle 80% of its filled states, over all its element's atoms, and its marks are the means around their 10% and 90% points. Its count includes its share of the bonds, so a formally empty shell has one too.", "Energies are from the Fermi level, and states are counted down to −17 eV. A shell may have gaps between its marks, so its centre is a mean and needn't be a level. Weight in a distant band can pull a mark far out, and the centre too.", "Densities of states are of both spins, and are converged to about 5%, except beside narrow peaks and in dips. Those at the Fermi level are averaged over about 0.1 eV, so beside a steep edge they take in its tail.", "The rest of the states lies in shells that aren't named, such as most elements' outer s, or in no orbital, as between the atoms. Most metals' empty p shells aren't projected on, so their neighbours' counts and shares take in part of that weight.", "The d shell of Ho is wide enough to take in part of the neighbours' states, so its weight in the filled states and at the Fermi level can be too high.", "These states are calculated without spin–orbit coupling, which would split Tl 6p.", "The remaining notes are on the crystal's structure and ground state.", "Ho is calculated as trivalent, with its 4f electrons held in the core, so their moment and levels are left out. Its PAW file is pslibrary's, regenerated with an added f projector that was set by agreement with VASP.", "The ground state's values with spin–orbit coupling are our DFT code's without it, plus the changes that VASP finds in r²SCAN, since our DFT code can't add it with our PAW files that hold 4f electrons in the core."], "values": {"filled_shells": {"Ho 5d": {"electrons_per_atom": 2.1, "centre_eV": -2.16, "lower_mark_eV": -7.6, "upper_mark_eV": -0.3}, "Tl 6s": {"electrons_per_atom": 1.3, "centre_eV": -6.77, "lower_mark_eV": -9.3, "upper_mark_eV": -3.4}, "Tl 6p": {"electrons_per_atom": 2.0, "centre_eV": -2.64, "lower_mark_eV": -7.7, "upper_mark_eV": -0.6}}, "states_at_the_fermi_level_per_eV_per_atom": 0.48, "mean_states_per_eV_per_atom_in_ranges_from_the_fermi_level": {"−1.5 to 0 eV": 0.6, "−0.3 to 0 eV": 0.51, "0 to 0.3 eV": 0.48, "0 to 1.5 eV": 0.5}, "shares_at_the_fermi_level_percent": {"Ho 5d": 55, "Tl 6p": 36, "Tl 6s": 5, "the rest": 4}, "states_at_the_fermi_level_per_eV_per_atom_of_its_element": {"Ho 5d": 0.7, "Tl 6s": 0.037, "Tl 6p": 0.28}}, "structure": {"cell": {"a": 9.955, "b": 8.057, "c": 10.424}, "sites": [["Ho", "4c", 0, 0.1147, 0.25], ["Ho", "8e", 0.2946, 0, 0], ["Tl", "4c", 0, 0.5032, 0.25], ["Tl", "8f", 0, 0.197, 0.5373], ["Tl", "8g", 0.2212, 0.7922, 0.25]], "relaxed_in": "r²SCAN", "starting_structure": "a calculated one from the Materials Project"}, "ground_state": {"method": "r²SCAN", "program": "our DFT code", "energy_above_hull_meV_per_atom": 0, "magnetic_order_without_4f_moments": "none"}, "notes_on_the_results": {"notes": ["Within 1.5 eV of the Fermi level the density of states, per eV and atom and averaged over about 0.1 eV, is highest (0.78) at the lower end of that range. Within 1.5 eV of the Fermi level it is lowest (0.40) at +0.30 eV."]}, "run_times": {"this_property": ["Our DFT code, r²SCAN single point with density of states (16 atoms, 144 k-points, 847-point k-mesh for the density of states): 49 s on 16 vCPUs (AMD EPYC)."]}}